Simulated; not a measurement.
{"formula": "BaCdP2O7", "space_group": "P-1", "property": "Seebeck coefficient against doping and temperature", "of": {"carriers": "electrons"}, "method": {"name": "Boltzmann equation at a constant relaxation time, on r²SCAN's bands with spin–orbit coupling", "program": "The DFT code and BoltzTraP2 26.3.1", "known_error": "In our only tests with gaps over 1 eV in r²SCAN, on three oxides and TiCoSb, whose gaps reach 2.2 eV, it fell short of all 14 measured coefficients, typically by a third."}, "notes": ["BoltzTraP2 interpolated the bands from 222 k-points that symmetry leaves distinct, and misses further points near the edges by about 2 meV.", "Each mass is that of one parabolic band with as many electrons and the same conductivity or Seebeck coefficient.", "The values without an axis are for grains of all orientations side by side. In so low a symmetry the axes are the conductivity's principal ones, which are found anew at each doping and temperature.", "While one sign of carrier conducts, the coefficient depends on how the relaxation time changes with energy, and not on its length. The second set of values has scattering in proportion to the density of states, which in doped crystals missed measurements by more, nearly always falling short, and sometimes had the wrong sign.", "The highest power factor is sought among the dopings of 10¹⁷ to 10²¹ per cm³ that give the coefficient the carriers' own sign, and leave the Fermi level within 0.5 eV of the gap.", "Doping only moves the Fermi level in the static crystal's bands, which is crude at 10²¹ per cm³. Phonon drag and polarons are left out, and whether the crystal can be so doped or so heated isn't calculated.", "The remaining notes are on the crystal's structure and ground state.", "The gap in r²SCAN is typically 20 to 30% too narrow, by our tests."], "caution": "Some of these results are doubtful; see the notes after them.", "values": {"net_doping_per_cm3": [1e+18, 1e+19, 1e+20, 1e+21], "seebeck_coefficient_microvolt_per_K": {"300 K": [-422, -230, -79, null], "600 K": [-514, -318, -142, null], "900 K": [-570, -373, -188, -55]}, "seebeck_coefficient_with_scattering_by_density_of_states_microvolt_per_K": {"300 K": [-370, -183, -48, null], "600 K": [-460, -265, -95, null], "900 K": [-512, -316, -134, -39]}, "seebeck_coefficient_by_axis_microvolt_per_K": {"best conducting": {"300 K": [-423, -231, -81, null], "600 K": [-518, -322, -146, null], "900 K": [-577, -380, -195, -59]}, "second": {"300 K": [-422, -231, -80, null], "600 K": [-517, -321, -145, null], "900 K": [-575, -378, -193, -58]}, "third": {"300 K": [-417, -225, -72, null], "600 K": [-501, -305, -123, null], "900 K": [-544, -346, -155, 7]}}, "conductivity_over_relaxation_time_1e18_per_ohm_m_s": {"300 K": [0.05, 0.5, 4.8, null], "600 K": [0.048, 0.48, 4.6, null], "900 K": [0.046, 0.45, 4.4, 34]}, "conductivity_over_relaxation_time_by_axis_1e18_per_ohm_m_s": {"best conducting": {"300 K": [0.068, 0.68, 6.6, null], "600 K": [0.066, 0.66, 6.4, null], "900 K": [0.064, 0.64, 6.3, 55]}, "second": {"300 K": [0.053, 0.52, 5.0, null], "600 K": [0.051, 0.5, 4.9, null], "900 K": [0.049, 0.49, 4.7, 40]}, "third": {"300 K": [0.031, 0.3, 2.7, null], "600 K": [0.027, 0.27, 2.4, null], "900 K": [0.024, 0.23, 2.1, 6.6]}}, "fermi_level_above_the_conduction_band_bottom_eV": {"300 K": [-0.06, 0.01, 0.13, null], "600 K": [-0.18, -0.06, 0.11, null], "900 K": [-0.32, -0.14, 0.08, 0.5]}, "conductivity_mass_in_electron_masses": {"300 K": [0.56, 0.56, 0.59, null], "600 K": [0.59, 0.59, 0.61, null], "900 K": [0.62, 0.62, 0.64, 0.83]}, "seebeck_mass_in_electron_masses": {"300 K": [0.57, 0.57, 0.59, null], "600 K": [0.59, 0.59, 0.61, null], "900 K": [0.61, 0.61, 0.62, 0.61]}, "highest_power_factor_over_relaxation_time_1e10_W_per_m_K2_s": {"300 K": 3.3, "600 K": 9.2, "900 K": 16}, "doping_at_that_power_factor_per_cm3": {"300 K": 4e+19, "600 K": 1e+20, "900 K": 2e+20}, "seebeck_coefficient_at_that_power_factor_microvolt_per_K": {"300 K": -130, "600 K": -132, "900 K": -138}, "gap_of_these_bands_eV": 4.53}, "structure": {"cell": {"a": 5.667, "b": 7.049, "c": 7.655, "alpha": 78.61, "beta": 89.62, "gamma": 86.54}, "sites": [["Ba", "2i", 0.2352, 0.2356, 0.4365], ["Cd", "2i", 0.2116, 0.3471, 0.9008], ["P", "2i", 0.2797, 0.8337, 0.9052], ["P", "2i", 0.2811, 0.7315, 0.2991], ["O", "2i", 0.0657, 0.6082, 0.3141], ["O", "2i", 0.0893, 0.689, 0.892], ["O", "2i", 0.2308, 0.0313, 0.7904], ["O", "2i", 0.2674, 0.8735, 0.1068], ["O", "2i", 0.2739, 0.8584, 0.4371], ["O", "2i", 0.4755, 0.26, 0.1183], ["O", "2i", 0.4913, 0.3972, 0.6906]], "relaxed_in": "r²SCAN", "starting_structure": "a measured one from the Crystallography Open Database"}, "ground_state": {"method": "r²SCAN", "program": "dft", "energy_above_hull_meV_per_atom": 0, "magnetic_order": "none"}, "notes_on_the_results": {"notes": ["The bands have a gap of 4.53 eV, against a gap of 4.53 eV without spin–orbit coupling.", "Within 0.3 eV of their bottom, the conduction bands have minima at Γ (one valley).", "A null Seebeck coefficient at one doping is where the Fermi level would lie over 0.5 eV beyond the gap, which wasn't calculated."]}, "run_times": {"this_property": ["r²SCAN+SOC single point with band energies, 3 runs (22 atoms, 36 k-points): from 46 s (bands at 74 k-points) to 61 s (bands at 117 k-points) on 16 vCPUs (AMD EPYC), summing to 2.7 min.", "BoltzTraP2, band interpolation and Boltzmann transport (22 atoms, 13 bands, 222 irreducible k-points): 6 s on 4 vCPUs (Intel Xeon).", "BoltzTraP2, band interpolation and search for valleys (22 atoms, 13 bands, 222 irreducible k-points): 3 s on 4 vCPUs (Intel Xeon).", "Together these used 44 vCPU-minutes."]}}